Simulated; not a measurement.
{"formula": "C14H8Mn2N2O10", "space_group": "P2_1/c", "property": "effective masses", "method": {"name": "r²SCAN+rVV10 without spin–orbit coupling or phonons, as the bare bands' conductivity masses, averaged over each edge's carriers at 300 K", "program": "The DFT code and BoltzTraP2 26.3.1"}, "notes": ["A carrier's mass is the harmonic mean over directions.", "The distance to the next band is the least at one k-point, among the states within 0.1 eV of the edge.", "The moments are held in their order, which a real crystal may have lost at 300 K. Another order, even of nearly the same energy, can halve or double a heavy mass.", "Values are capped at 50 mₑ. A heavier mass is only rough, and the interpolation's noise can make it far too light.", "Coordinates of k are in the reciprocal axes of the conventional cell.", "The remaining notes are on the crystal's structure and ground state.", "Without a U, the gap in r²SCAN+rVV10 of a compound with moments on an open d shell can be several times too narrow.", "r²SCAN+rVV10 can choose the wrong magnetic order, or give one to a crystal that really has none."], "caution": "Some of these results are doubtful; see the notes after them.", "structure": {"cell": {"a": 11.288, "b": 5.271, "c": 14.811, "beta": 122.63}, "sites": [["N", "4e", 0.2103, 0.1668, 0.244], ["H", "4e", 0.1326, 0.2451, 0.4691], ["H", "4e", 0.2162, 0.0225, 0.5599], ["H", "4e", 0.363, 0.1576, 0.9995], ["H", "4e", 0.4716, 0.7537, 0.8548], ["Mn", "4e", 0.015, 0.2343, 0.5902], ["C", "4e", 0.1277, 0.0155, 0.811], ["C", "4e", 0.2366, 0.2095, 0.8312], ["C", "4e", 0.2447, 0.6727, 0.6539], ["C", "4e", 0.2935, 0.5257, 0.7552], ["C", "4e", 0.3495, 0.2325, 0.4329], ["C", "4e", 0.4095, 0.5961, 0.8537], ["C", "4e", 0.44, 0.0347, 0.4462], ["O", "4e", 0.0434, 0.5503, 0.2162], ["O", "4e", 0.1224, 0.101, 0.5057], ["O", "4e", 0.1234, 0.6112, 0.5757], ["O", "4e", 0.1307, 0.5572, 0.3936], ["O", "4e", 0.322, 0.6561, 0.1551]], "relaxed_in": "r²SCAN+rVV10", "starting_structure": "a measured one from the Crystallography Open Database"}, "values": {"electron_mass_mₑ": 6.0, "electron_masses_by_direction_mₑ": {"along b": 2.2, "at 18° from the normal to the bc plane": 21, "at 18° from c": "over 50"}, "electron_density_of_states_mass_mₑ": 7.4, "effective_density_of_conduction_states_at_300_K_per_cm3": 5e+20, "conduction_bottom_at": "zone-boundary point k = (0, 0.5, 0)", "distance_to_the_next_conduction_band_of_its_spin_eV": 0.0, "hole_mass_mₑ": "over 50", "hole_masses_by_direction_mₑ": {"at 2° from c": 50, "along b": "over 50", "at 2° from the normal to the bc plane": "over 50"}, "hole_density_of_states_mass_mₑ": 17, "effective_density_of_valence_states_at_300_K_per_cm3": 1.8e+21, "valence_top_at": "Γ", "distance_to_the_next_valence_band_of_its_spin_eV": 0.0}, "ground_state": {"method": "r²SCAN+rVV10", "program": "dft", "energy_above_hull_meV_per_atom": 167, "magnetic_order": "antiferromagnetic"}, "notes_on_the_results": {"notes": ["Electrons, whose edge lies at the zone-boundary point k = (0, 0.5, 0): 2.23 mₑ along b, 21.0 at 18° from the normal to the bc plane and 240 at 18° from c, with a harmonic mean of 5.99. Their density-of-states mass, with all bands and valleys, is 7.36 mₑ. At the edge's own wavevector, the next band of its spin lies 0.03 eV higher. Among the states within 0.1 eV of the edge, that vertical distance falls to zero.", "Holes, whose edge lies at Γ: 49.8 mₑ at 2° from c, 63 along b and 620 at 2° from the normal to the bc plane, with a harmonic mean of 80. Their density-of-states mass, with all bands and valleys, is 17.1 mₑ. At the edge's own wavevector, the next band of its spin lies 0.04 eV lower. Among the states within 0.1 eV of the edge, that vertical distance falls to zero.", "HSE06 puts the valence top at zone-boundary point k = (0.5, 0, 0), so the holes' masses may differ from these.", "The gap of these bands, 1.06 eV, is well under HSE06's, 2.66, so their edges may be other states than the real ones, or have other shapes.", "A check of the slopes at some points suggests that the interpolation makes the holes about 8% too heavy."], "on_the_method": {"known_error": "We have no test on magnets or on bands as narrow as its electrons' and holes', whose masses depend strongly on the functional, and whose real carriers often hop as small polarons."}}, "run_times": {"this_property": ["r²SCAN+rVV10 single point with band energies, 5 runs (72 atoms, 60 k-points, spin-polarised): from 51 s (bands at 1 k-point) to 8.2 min (bands at 320 k-points) on 16 vCPUs (AMD EPYC), summing to 18 min.", "BoltzTraP2, band interpolation and Boltzmann transport (72 atoms, 12 bands, 106 irreducible k-points): 4 s on 4 vCPUs (AMD EPYC).", "Together these used 4.9 vCPU-hours."]}}